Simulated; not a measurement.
{"formula": "Sc6Ru5Ge", "space_group": "Immm", "property": "Bader charges", "method": {"name": "r²SCAN, with Bader's analysis of the density", "program": "our DFT code", "known_error": "In our tests on over 100 crystals, our DFT code's and VASP's mean charges of an element differed by 0.01 e in the median, and by about 0.3 e at most, in perchlorates, where our DFT code's match a calculation with all the electrons."}, "notes": ["A Bader charge is not an oxidation state: in a salt it's usually smaller, and in an alloy it also counts how the atoms share the space.", "Our own script averages the atoms' charges, and gives any maximum of the density on a bond between two like atoms of a non-metal or metalloid to those atoms.", "Electrons between the atoms, as in an electride, count as an atom's unless the density has a maximum there."], "structure": {"cell": {"a": 4.519, "b": 6.507, "c": 13.556}, "sites": [["Sc", "4g", 0, 0.2351, 0], ["Sc", "8l", 0, 0.2572, 0.3288], ["Ru", "2b", 0, 0.5, 0.5], ["Ru", "4i", 0, 0, 0.1675], ["Ru", "4j", 0.5, 0, 0.3377], ["Ge", "2c", 0.5, 0.5, 0]], "relaxed_in": "r²SCAN", "starting_structure": "a calculated one from the Alexandria database"}, "values": {"mean_charges_e": {"Sc": 1.49, "Ru": -1.53, "Ge": -1.29}, "mean_basin_volumes_Å3": {"Sc": 10.1, "Ru": 23.1, "Ge": 23.1}}, "ground_state": {"method": "r²SCAN", "program": "our DFT code", "energy_above_hull_meV_per_atom": 0, "magnetic_order": "none"}, "run_times": {"this_property": ["Our DFT code, r²SCAN single point with Bader charges (12 atoms, 480 k-points): 8 s on 16 vCPUs (AMD EPYC)."]}}